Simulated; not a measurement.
{"step": "H2* + F* → HF* + H*", "covered_by": "F*, 10 in the cell, or 9.9 a nm²", "face": "RhAl(110)", "about": "Part of a network of reactions for the thermal atomic layer deposition of RhAl on itself. The slab was cut from the crystal at rev-vdW-DF2's lattice (a = 2.990 Å), and is 6.4 Å thick, with its lowest 50% of atoms held and Al and Rh outermost. In rev-vdW-DF2 it had the lowest surface energy of 8 endings of 5 low-index faces that aren't polar, each in its smallest cell, at chemical potentials midway between those of the film's equilibria with its two neighbouring solids. In rev-vdW-DF2's tests of this slab with Cl, CO and an adatom, a finer k-mesh than the energies' moved an energy of adsorption by up to 0.04 eV (2.3%), a wider cell (where the site was the same) by 0.009 eV (0.5%), and more held layers by 0.06 eV (3.7%), where the percentages are of those energies' mean size.", "method": "Plane-wave PAW DFT in our DFT code. rev-vdW-DF2 made the structures and vibrations, from starts that learned potentials proposed, and r²SCAN+rVV10, optB88-vdW and RPBE are single points on those structures. optB88-vdW is close kin to rev-vdW-DF2, so their agreement shows little. RPBE has no dispersion, so it binds large fragments too weakly, to the slab and to each other. A star marks what is adsorbed. Energies are electronic, with no zero-point energy unless they say so. PET-MAD ran with D3 dispersion. The slab is Al32Rh32, with its lowest 32 atoms held, in a cell of 1.01 nm² by 22.5 Å, with a dipole correction. Its k-mesh is 2×2 shifted for structures and 3×3 for energies, which are extrapolated from a Gaussian smearing of 0.2 eV. Each energy had a search for lower electronic states. rev-vdW-DF2's also tested for a magnet, and the other methods have spin only where it found one. In a bond or a structure the slab's atoms are marked (s) and the layer's (l), and z is from the slab's highest atom under the layer alone. Atoms count as bonded within 1.22 times the sum of their covalent radii plus 0.1 Å, and hollows of different stacking aren't told apart. Wavenumbers are with the slab held still, so by the reduced mass the stretch of a bond to one of its atoms is too low, by up to about half where that atom is much the lighter. The layer is held still too, so the stretch of a heavy atom's bond to one of its light atoms can be several times too low. The layer's copies are spectators, and whatever the equation names is added to them. Every structure has that same count, which stay whole on the slab but are arranged anew, and its energy is taken against the layer alone, as its own search arranged it, which needn't be the lowest way. What is added can squeeze the spectators into the rest of a small cell, which can cost more than on a wide face at this coverage. Only a metal atom that is added, bare or in a complex, may bond to spectators, and not if one of its ligands is their like. Any other bond to one counts as another species, and so as another step. Whether such a layer would form, or last at a process's temperature, isn't tested here. Each reactant and product is at its lowest found, in a cell of its own with the whole layer. But H2* was sought by landing the free molecule, so a lower form may lie behind a barrier. A path may pass through such a form, and the values still count from the given one.", "the_layer_alone_in_rev-vdW-DF2": {"copies_by_their_bonds": {"F to 2 Al": 6, "F to 1 Al": 3, "F to 1 Al and 1 Rh": 1}, "it_rebuilds_the_face": "It moves atoms of the slab by up to about 1.8 Å."}, "search": "The learned potential PET-MAD began 18 scans and 40 guesses with the bonds half made, tried tops in 112 further arrangements of the spectators, and refined the lowest. DFT tried 3 of its lowest paths, and a lower one may exist. Moves between sites, of the spectators too, are taken to be faster than the step.", "known_errors": ["Against 15 barriers of small molecules on Ru, Rh, Ir and NiAl, derived from measurements (three are those of functionals that match molecular beams, one of them RPBE), the mean absolute error was 0.41 eV (46% of the mean size) in rev-vdW-DF2, 0.50 (55%) in r²SCAN+rVV10, 0.35 (39%) in optB88-vdW and 0.16 (18%) in RPBE. On average rev-vdW-DF2 put the 7 from the gas 0.56 eV (77%) too low, the 5 splittings on the surface 0.29 eV (31%) too low and the 3 recombinations 0.28 eV (22%) too high. In rev-vdW-DF2, 29 differences between them of over 0.2 eV (0.87 on average) were 58% off, and 86% had the right sign. So rev-vdW-DF2 missed our pass mark (0.2 eV and 25%, with differences under 50% off and 85% right in sign). RPBE met it. Trends between faces are barely tested. No measured case had a halogen, a precursor or a large ligand, or was on Mo or a silicide.", "That check is of clean faces. Among spectators only two values were checked, water's binding among O on Ru and CO's barrier to burning among O on Rh (with 0.44 of a layer, against the measured 0.5), and the mean absolute error was 0.18 eV (20% of the mean size) in rev-vdW-DF2, 0.33 (37%) in r²SCAN+rVV10, 0.18 (21%) in optB88-vdW and 0.27 (30%) in RPBE. These are too few for a pass.", "A lower arrangement may exist. A fragment that is no step's reactant has seldom had such a start.", "Of 161 random states and tops on covered faces, a search twice as long from another seed found one lower by over 0.1 eV for 29 (18%), by 1.12 eV at most, and only a higher one for 25. It found one for 1 of the 2 that had none.", "In 14 random cases with no spin in the narrower cells, VASP's r²SCAN+rVV10 gave the saddles' heights over their two ends within 0.008 eV of this program's on average (1.0% of their mean size), and 0.04 eV at worst."], "outcome": "On the lowest proposed path DFT couldn't converge this step's saddle, so the barrier is only an estimate, which may be too high or too low. The top is no stationary point: DFT relaxed it with its reacting coordinates held where PET-MAD's path was highest, and with springs on any other bond within the adsorbate that was about to part. ", "top_above_the_products_eV": {"clean": {"rev-vdW-DF2": 0.05, "r²SCAN+rVV10": 0.03, "optB88-vdW": 0.05, "RPBE": 0.18}}, "reaction_energy_eV": {"covered": {"rev-vdW-DF2": 0.41, "r²SCAN+rVV10": 0.55, "optB88-vdW": 0.56, "RPBE": 0.03, "range": "0.53 eV, 137% of their mean size (0.15 eV without RPBE)", "signs": "too near zero to tell"}}, "in_rev-vdW-DF2": {"apart": {"H2*": "H to 1 Rh (×2)", "F*": "F to 2 Al", "HF*": "F to 1 Al", "H*": "H to 1 Al and 1 Rh"}, "at_the_top": {"bonds_to_the_slab_Å": {"H2–Rh(s)": [1.67], "F3–Al(s)": [1.91]}, "own_bonds_Å": {"H1–F3": 1.1}, "bader_charge_e": -0.45, "bader_charges_e": {"H1": 0.55, "H2": -0.25, "F3": -0.76}, "work_function_eV": {"the_layer_alone": 6.37, "with_it": 6.62}, "wavenumbers_cm-1": "222i 170 220 394 730 822 931 1332 1787", "to_the_nearest_spectators_Å": ["F3–F(l) 2.62", "F3–F(l) 2.68", "F3–F(l) 2.76"]}}, "notes": ["HF* is bound differently on the clean face (no bond to the slab), so the two faces' values are of unlike states."], "doubts": ["Some of these results are doubtful; see the notes after them."], "notes_on_the_results": {"doubts": ["H2*, with the layer, moves an atom of the slab by about 1.84 Å, so it doesn't simply lie on the face as that was cut.", "On PET-MAD 12 of 112 starts of H2* broke up, so it may split where it reaches the slab, as most of those starts put it in a ready hole in the layer. Its state is only the lowest that stayed whole.", "F*, with the layer, moves an atom of the slab by about 2.34 Å, so it doesn't simply lie on the face as that was cut.", "HF*, with the layer, moves an atom of the slab by about 1.7 Å, so it doesn't simply lie on the face as that was cut.", "H*, with the layer, moves an atom of the slab by about 2.04 Å, so it doesn't simply lie on the face as that was cut.", "The top, with the layer, moves an atom of the slab by about 2.13 Å, so it doesn't simply lie on the face as that was cut."]}, "run_times": ["a search for a fragment's layers with the learned potential PET-MAD (84 atoms): 1,673 s on 16 vCPUs (AMD EPYC).", "anneals by molecular dynamics, and relaxations with a learned potential, and not DFT (74 atoms): 95 s on one shared H100.", "relaxations with a learned potential, and not DFT (74 atoms): 2 s on one shared H100.", "rev-vdW-DF2 relaxation of a slab in our DFT code, 5 runs (74 atoms): 67 to 188 s each on 16 vCPUs (AMD EPYC, Intel Xeon).", "rev-vdW-DF2 single point on a slab in our DFT code, with a search for lower electronic states, 3 runs (74 to 77 atoms): 20 to 290 s each on 16 vCPUs (AMD EPYC, Intel Xeon).", "a search for a fragment's poses with the learned potential PET-MAD (66 atoms): 281 s on 16 vCPUs (Intel Xeon).", "a search for a step's saddles with the learned potential PET-MAD, 2 runs (67 to 77 atoms): 1,144 to 1,792 s each on 16 vCPUs (Intel Xeon).", "a search for a fragment's poses among spectators with the learned potential PET-MAD (76 atoms): 1,121 s on 16 vCPUs (Intel Xeon).", "rev-vdW-DF2 search for a saddle and its ends in our DFT code, with the learned potential PET-MAD choosing the steps (77 atoms): 2,616 s on 16 vCPUs (AMD EPYC).", "r²SCAN+rVV10 single point on a slab in our DFT code, with a search for lower electronic states, 2 runs (74 to 77 atoms): 112 to 145 s each on 16 vCPUs (AMD EPYC, Intel Xeon).", "optB88-vdW single point on a slab in our DFT code, with a search for lower electronic states, 2 runs (74 to 77 atoms): 37 to 47 s each on 16 vCPUs (AMD EPYC, Intel Xeon).", "RPBE single point on a slab in our DFT code, with a search for lower electronic states, 2 runs (74 to 77 atoms): 34 to 50 s each on 16 vCPUs (AMD EPYC, Intel Xeon).", "rev-vdW-DF2 force constants of an adsorbate by finite differences in our DFT code (77 atoms): 187 s on 16 vCPUs (AMD EPYC)."]}